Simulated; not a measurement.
{"material": "amorphous SiO₂/largely crystalline HfO₂ with an oxide layer of Th", "family": "dipole layers between amorphous silica and largely crystalline hafnia", "design": {"dopant": "Th", "codopant": null, "share": 50}, "added_cations_1e14_per_cm2": {"Th": 7.26}, "method": "Learned potentials made this structure. NEP89 quenched the two films, and PET-MAD relaxed them, and then, with every mass set to 25 u, melted the middle of the stack at 5000 K, held it at 3200 K for 4.5 ps, cooled it to 1400 K in 9 ps and then to 100 K, and relaxed it. r²SCAN at 500 eV (PAW, Γ point, dipole correction) then relaxed it for up to 12 steps, towards 0.12 eV/Å. Atoms tagged 0 stayed where the potentials put them, and those tagged 2 moved as one body. The undoped stacks' and crystalline oxides' values were calculated beforehand in the DFT code, with the same PAW files. A threshold shift is the vacuum step of a blank, which is the same stack with a layer of HfO₂, less this stack's.", "check_against_measurements": "This method missed its check: for six elements, differences between mean shifts were 0.32 V off, where 0.25 was allowed and predicting no change gives 0.44. That supports a large change's direction, and not its size. The other quantities are unchecked. No measured shift was compared for Th.", "limits": "There is no silicon channel, gate metal or fixed charge, and the layer was put at the interface by hand. The potentials have no explicit long-range electrostatics. PET-MAD's energies favour large dipoles more than r²SCAN's do, so it probably exaggerates differences between layers. The slab's free faces can set its gap. The melt's height is fixed by an assumed volume for each oxide, which the added thickness mostly repeats.", "note": "This is one small glass. Its step scatters from glass to glass by 0.6 to 1.2 V, depending on the layer, so only the mean of many is a prediction. A state's shares are as the DFT code divides it among the atoms, and another division would give other shares.", "zero_of_the_shifts": "The blank only adds HfO₂ to HfO₂, which should shift nothing, yet its vacuum step lies 0.26 ± 0.05 V from that of the stack with no layer, for an unknown cause. So the zero of these shifts is unsure by about that much, and those from the blank were mostly more negative than the measured ones.", "threshold_shift_of_all_cells_V": {"mean": -0.469, "standard_error": 0.066, "cells": 127, "mean_from_the_stack_with_no_layer": -0.197}, "r2SCAN": {"vacuum_step_hafnia_less_silica_eV": -0.932, "slab_gap_eV": 4.183, "highest_filled_state_shares": {"Si": 0.0, "O": 0.95, "Hf": 0.05, "Th": 0.0}, "lowest_empty_state_shares": {"Si": 0.0, "O": 0.38, "Hf": 0.59, "Th": 0.03}, "threshold_shift_V": -0.863, "largest_force_left_eV_per_angstrom": 0.212, "dopants": {"Th": {"effective_coordination_number": 5.96, "oxygen_bond_angstrom": 2.349, "share_of_its_oxygens_on_Si": 0.24, "share_of_its_oxygens_on_Hf": 0.68}}, "Si_O_Si_bridges": 44, "oxygens_on_one_Si": 8, "O_O_bonds": 0}, "structure_from_the_learned_potentials": {"cell_angstrom": [10.5, 10.5, 30.0], "elements": "Si O O Si O O Si O O O O O O O O O O O Si Si O Si O O O O Si Si O O Si O O Si Si O Si O Si Si O O O O Si Si O O O O O O O Si Si O O O Si Si Si O O Si O O O Si O O O Si O O O O Hf O O O O Hf O O O O Hf O O O O O O Hf O Hf O O Hf O O O O Hf Hf Hf Hf Hf O Hf Hf Hf Hf O Hf Hf Hf O Hf O O O O Hf O Hf O O O O O O O O O O Hf O O Hf O Hf O O O Th O Th O Th Th O O O O Th O O O O Th O O O O O Th Th", "tags": "001001101000110110010000100110111011001001111000011011011100100101110101111211211112112222121222212212221121211121221122111221112212122211222112111111111111111111111111", "positions_angstrom": [[9.808, 4.388, 6.27], [6.827, 3.411, 8.064], [0.364, 5.977, 9.711], [0.954, 9.727, 6.718], [6.502, 7.398, 5.722], [4.983, 6.776, 10.104], [2.985, 4.478, 9.392], [2.878, 5.903, 8.626], [8.743, 7.565, 10.038], [0.759, 0.532, 5.732], [5.803, 4.938, 6.274], [9.678, 7.114, 7.726], [5.043, 5.683, 12.725], [4.554, 0.089, 11.304], [9.866, 4.404, 7.885], [3.016, 8.312, 9.56], [6.351, 8.114, 14.91], [4.779, 7.23, 7.559], [6.358, 0.833, 6.706], [8.712, 0.381, 11.471], [8.28, 4.0, 5.876], [10.03, 7.358, 6.163], [0.396, 3.266, 5.778], [7.738, 0.859, 7.605], [6.104, 4.491, 10.517], [0.888, 8.255, 6.037], [6.811, 3.658, 6.468], [10.137, 6.999, 10.722], [2.04, 10.138, 11.354], [4.859, 0.7, 7.422], [0.09, 4.43, 9.332], [0.797, 8.026, 11.123], [5.713, 1.868, 12.732], [3.263, 0.778, 7.856], [5.828, 3.376, 9.356], [3.473, 4.827, 10.951], [3.914, 7.117, 8.902], [10.159, 9.804, 7.74], [5.892, 0.973, 11.39], [6.037, 6.415, 6.917], [4.265, 3.652, 8.883], [4.574, 3.49, 17.985], [6.004, 1.945, 10.088], [1.57, 3.735, 9.29], [5.011, 5.538, 11.135], [0.844, 1.93, 6.583], [7.196, 6.24, 8.076], [6.655, 10.052, 5.725], [10.175, 5.834, 5.596], [2.906, 2.12, 11.897], [9.822, 3.881, 10.672], [2.39, 1.992, 7.146], [9.57, 9.877, 12.39], [3.111, 0.803, 11.014], [7.415, 8.677, 6.119], [9.688, 6.16, 12.039], [8.669, 1.799, 12.306], [3.1, 1.057, 9.42], [9.21, 0.554, 8.252], [8.287, 7.394, 8.494], [8.676, 2.545, 13.762], [6.299, 2.237, 5.861], [8.869, 8.301, 5.475], [2.343, 8.555, 11.05], [10.222, 1.77, 7.782], [9.078, 4.082, 13.363], [7.135, 10.456, 11.429], [5.86, 1.948, 14.359], [7.6, 8.695, 7.761], [9.148, 0.52, 9.89], [2.43, 9.941, 7.386], [10.071, 4.568, 12.17], [9.667, 1.791, 14.777], [6.257, 10.387, 20.866], [5.772, 2.362, 20.223], [6.196, 8.954, 24.514], [7.917, 5.974, 20.348], [10.467, 0.071, 18.503], [2.698, 8.956, 24.516], [9.394, 10.446, 20.894], [3.042, 6.827, 16.971], [10.211, 1.214, 16.696], [10.144, 2.588, 20.06], [4.442, 6.551, 22.512], [2.438, 7.632, 19.848], [4.048, 9.125, 16.414], [4.44, 2.553, 24.088], [9.694, 6.515, 24.473], [0.944, 9.276, 22.703], [2.694, 3.702, 24.525], [4.568, 5.808, 18.93], [6.192, 1.26, 24.459], [2.618, 0.022, 20.892], [2.694, 10.391, 22.982], [0.936, 1.305, 22.503], [6.196, 10.391, 22.986], [4.44, 1.3, 22.502], [9.79, 5.436, 20.922], [9.695, 10.395, 22.989], [9.696, 8.958, 24.52], [9.087, 7.685, 19.68], [4.445, 9.274, 22.697], [7.944, 1.304, 22.506], [4.446, 7.807, 24.092], [1.191, 1.179, 19.844], [7.854, 9.146, 20.492], [0.942, 2.553, 24.093], [4.168, 5.167, 16.95], [6.189, 3.702, 24.515], [1.183, 6.158, 20.336], [9.511, 8.827, 17.902], [9.923, 3.944, 18.275], [7.947, 7.807, 24.093], [0.88, 5.341, 18.581], [6.192, 5.142, 22.992], [2.693, 5.142, 22.998], [4.484, 3.858, 19.964], [7.805, 10.033, 18.698], [0.945, 7.809, 24.098], [9.692, 1.262, 24.463], [6.012, 0.564, 15.149], [4.511, 8.884, 19.234], [2.854, 5.793, 14.4], [9.694, 5.145, 22.999], [7.948, 6.553, 22.51], [2.809, 8.687, 17.983], [9.35, 9.91, 16.159], [4.494, 2.682, 14.877], [7.945, 4.027, 22.706], [7.948, 9.276, 22.7], [2.838, 5.158, 20.859], [2.694, 6.514, 24.469], [6.53, 7.584, 20.39], [2.69, 1.26, 24.454], [0.943, 4.028, 22.711], [6.197, 6.511, 24.463], [4.518, 7.142, 20.363], [9.765, 7.411, 14.925], [4.44, 4.024, 22.7], [7.942, 2.556, 24.092], [9.692, 3.704, 24.525], [4.421, 0.572, 19.972], [8.78, 2.263, 17.724], [0.94, 6.556, 22.515], [9.574, 5.026, 16.56], [3.162, 3.906, 13.24], [5.074, 0.781, 18.05], [1.068, 6.212, 15.956], [5.62, 5.685, 15.762], [0.194, 9.482, 14.276], [3.169, 1.865, 16.912], [6.058, 5.122, 20.901], [1.445, 0.654, 15.724], [0.986, 2.43, 17.854], [1.067, 4.341, 12.717], [8.022, 1.844, 19.937], [1.861, 8.208, 14.731], [0.814, 8.078, 17.487], [8.132, 4.402, 19.153], [2.586, 4.086, 16.251], [7.769, 6.412, 15.446], [7.241, 2.798, 14.511], [3.271, 7.986, 12.229], [2.549, 0.167, 18.419], [3.067, 2.319, 19.819], [7.865, 7.744, 17.182], [4.121, 7.601, 14.252], [6.184, 9.626, 16.803]]}, "structure_after_r2SCAN": {"cell_angstrom": [10.5, 10.5, 30.0], "elements": "Si O O Si O O Si O O O O O O O O O O O Si Si O Si O O O O Si Si O O Si O O Si Si O Si O Si Si O O O O Si Si O O O O O O O Si Si O O O Si Si Si O O Si O O O Si O O O Si O O O O Hf O O O O Hf O O O O Hf O O O O O O Hf O Hf O O Hf O O O O Hf Hf Hf Hf Hf O Hf Hf Hf Hf O Hf Hf Hf O Hf O O O O Hf O Hf O O O O O O O O O O Hf O O Hf O Hf O O O Th O Th O Th Th O O O O Th O O O O Th O O O O O Th Th", "tags": "001001101000110110010000100110111011001001111000011011011100100101110101111211211112112222121222212212221121211121221122111221112212122211222112111111111111111111111111", "positions_angstrom": [[9.808, 4.388, 6.27], [6.827, 3.411, 8.064], [0.314, 5.972, 9.705], [0.954, 9.727, 6.718], [6.502, 7.398, 5.722], [4.986, 6.744, 10.071], [3.009, 4.492, 9.414], [2.878, 5.903, 8.626], [8.704, 7.597, 10.03], [0.759, 0.532, 5.732], [5.803, 4.938, 6.274], [9.678, 7.114, 7.726], [5.322, 5.778, 12.654], [4.434, 0.05, 11.278], [9.866, 4.404, 7.885], [2.945, 8.304, 9.446], [6.227, 7.83, 14.615], [4.779, 7.23, 7.559], [6.358, 0.833, 6.706], [8.582, 0.269, 11.395], [8.28, 4.0, 5.876], [10.03, 7.358, 6.163], [0.396, 3.266, 5.778], [7.738, 0.859, 7.605], [6.141, 4.44, 10.486], [0.888, 8.255, 6.037], [6.811, 3.658, 6.468], [10.053, 6.969, 10.706], [1.908, 10.036, 11.213], [4.859, 0.7, 7.422], [0.104, 4.416, 9.328], [0.74, 7.93, 11.186], [5.612, 1.911, 12.554], [3.263, 0.778, 7.856], [5.818, 3.345, 9.332], [3.522, 4.792, 10.987], [3.914, 7.117, 8.902], [10.159, 9.804, 7.74], [5.788, 0.921, 11.274], [6.037, 6.415, 6.917], [4.265, 3.652, 8.883], [4.19, 3.034, 17.526], [5.92, 1.87, 9.969], [1.592, 3.752, 9.3], [5.084, 5.513, 11.12], [0.844, 1.93, 6.583], [7.196, 6.24, 8.076], [6.655, 10.052, 5.725], [10.175, 5.834, 5.596], [2.609, 1.953, 11.861], [9.879, 3.839, 10.684], [2.39, 1.992, 7.146], [9.391, 9.689, 12.235], [2.98, 0.704, 10.955], [7.415, 8.677, 6.119], [9.522, 6.123, 11.975], [8.553, 1.693, 12.199], [3.065, 1.069, 9.401], [9.21, 0.554, 8.252], [8.287, 7.394, 8.494], [8.604, 2.446, 13.635], [6.299, 2.237, 5.861], [8.869, 8.301, 5.475], [2.264, 8.477, 10.928], [10.222, 1.77, 7.782], [8.854, 4.02, 13.215], [6.998, 10.374, 11.314], [5.809, 1.772, 14.181], [7.6, 8.695, 7.761], [9.098, 0.486, 9.86], [2.43, 9.941, 7.386], [9.972, 4.563, 12.17], [9.722, 1.807, 14.56], [6.065, 9.903, 20.367], [5.545, 1.911, 19.765], [5.983, 8.424, 23.996], [7.703, 5.5, 19.838], [10.309, -0.386, 18.076], [2.485, 8.427, 23.998], [9.215, 9.94, 20.41], [2.862, 6.353, 16.699], [10.057, 0.804, 16.306], [9.915, 2.118, 19.636], [4.23, 6.022, 21.994], [2.272, 7.158, 19.416], [3.901, 8.759, 15.994], [4.228, 2.024, 23.57], [9.481, 5.985, 23.955], [0.732, 8.746, 22.185], [2.482, 3.172, 24.008], [4.406, 5.312, 18.458], [5.979, 0.731, 23.941], [2.401, -0.509, 20.41], [2.482, 9.861, 22.465], [0.724, 0.776, 21.985], [5.984, 9.862, 22.468], [4.228, 0.771, 21.984], [9.588, 4.918, 20.376], [9.483, 9.866, 22.471], [9.483, 8.429, 24.003], [8.932, 7.223, 19.212], [4.233, 8.744, 22.179], [7.732, 0.775, 21.989], [4.233, 7.278, 23.575], [0.972, 0.701, 19.43], [7.671, 8.658, 19.997], [0.729, 2.024, 23.575], [4.008, 4.718, 16.436], [5.976, 3.172, 23.998], [0.98, 5.706, 19.826], [9.364, 8.388, 17.436], [9.701, 3.496, 17.89], [7.734, 7.278, 23.575], [0.734, 4.853, 18.082], [5.98, 4.612, 22.474], [2.48, 4.613, 22.48], [4.241, 3.395, 19.503], [7.658, 9.629, 18.251], [0.732, 7.28, 23.58], [9.48, 0.733, 23.946], [5.862, 0.289, 14.748], [4.347, 8.407, 18.771], [3.29, 5.389, 14.422], [9.482, 4.615, 22.481], [7.735, 6.024, 21.993], [2.646, 8.223, 17.567], [9.136, 9.559, 15.726], [4.487, 2.529, 14.751], [7.732, 3.498, 22.188], [7.736, 8.747, 22.182], [2.601, 4.65, 20.353], [2.482, 5.985, 23.951], [6.35, 7.105, 19.885], [2.478, 0.73, 23.936], [0.731, 3.499, 22.193], [5.985, 5.982, 23.946], [4.342, 6.648, 19.871], [9.662, 7.001, 14.685], [4.227, 3.495, 22.183], [7.73, 2.026, 23.575], [9.479, 3.175, 24.007], [4.208, 0.109, 19.534], [8.599, 1.817, 17.287], [0.728, 6.026, 21.997], [9.364, 4.636, 16.197], [3.01, 3.61, 13.231], [4.923, 0.362, 17.627], [0.907, 5.699, 15.591], [5.734, 5.256, 15.747], [0.13, 8.964, 13.966], [2.967, 1.374, 16.52], [5.854, 4.646, 20.41], [1.263, 0.11, 15.288], [0.825, 1.976, 17.453], [0.893, 4.482, 12.928], [7.781, 1.384, 19.487], [1.74, 7.568, 14.35], [0.662, 7.653, 17.052], [7.874, 3.896, 18.696], [2.284, 3.534, 15.61], [7.641, 5.983, 15.029], [7.194, 2.578, 14.44], [3.254, 7.889, 12.007], [2.389, -0.285, 17.988], [2.859, 1.826, 19.422], [7.707, 7.369, 16.778], [4.082, 7.43, 14.012], [6.112, 9.279, 16.424]]}, "run_times": ["melt and quench of 2 cells with the learned potential PET-MAD, 64 runs (168 atoms): 2,776 to 5,001 s each on 4 vCPUs (AMD EPYC, Intel Xeon).", "r²SCAN relaxation, 127 runs (168 atoms): 162 to 802 s each on 16 vCPUs (AMD EPYC, Intel Xeon).", "HSE06 single point, 4 runs (168 atoms): 509 to 933 s each on 16 vCPUs (AMD EPYC, Intel Xeon)."]}